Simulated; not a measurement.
{"formula": "MgGeSb2", "space_group": "I-42d", "property": "self-trapping of a carrier as a small polaron", "of": {"carrier": "hole"}, "method": {"name": "r²SCAN+rVV10 supercell at one k-point, searched from several distortions in PBEsol, with the carrier's self-interaction avoided by taking its energy from an orbital of the distorted, neutral cell and its forces from a run with a twentieth of it", "program": "VASP 6.6.1, with our DFT code for the permittivities", "known_error": "In 34 cases in oxides and halides, of which only three were free holes, it agreed with measurement on whether a carrier traps itself."}, "notes": ["A starting distortion around a single atom was calculated for Sb, and for no other element.", "The values leave out spin–orbit coupling.", "The remaining notes are on the crystal's structure and ground state.", "Without spin–orbit coupling, a narrow gap in r²SCAN+rVV10 of a compound of Sb, Te, Hg or Tl can be too wide as well as too narrow.", "With spin–orbit coupling a gap in r²SCAN+rVV10 is usually too narrow, so it needn't be nearer the real one than the gap without."], "structure": {"cell": {"a": 6.41, "c": 12.089}, "sites": [["Mg", "4a", 0, 0, 0], ["Ge", "4b", 0, 0, 0.5], ["Sb", "8d", 0.2717, 0.25, 0.125]], "relaxed_in": "r²SCAN+rVV10", "starting_structure": "a calculated one from the Alexandria database"}, "values": {"trapping_energy_eV": 0.0}, "ground_state": {"method": "r²SCAN+rVV10", "program": "our DFT code", "energy_above_hull_meV_per_atom": 94, "magnetic_order": "none"}, "notes_on_the_results": {"notes": ["The supercell has 48 atoms, and its images lie 11.8 Å apart. In that cell, at one mean-value k-point, away from Γ, VASP relaxed one starting distortion with PBEsol, in which it never bound the hole, and then that one with r²SCAN+rVV10. In r²SCAN+rVV10, at that k-point, the undistorted cell's highest filled orbital is 79% on Sb and 16% on Ge, counting only what lies within spheres about the atoms.", "No self-trapped hole was found. From the likeliest starting structure it spread too far to count as localised in both functionals, even when the forces that it exerts on the atoms were artificially increased. So the trapping energy is given as 0. A large polaron, wider than the cell, isn't ruled out."]}, "run_times": {"this_property": ["Our DFT code, r²SCAN single point, 2 runs (8 atoms): 8 s (36 k-points) and 11 s (147 k-points) on 4 vCPUs (AMD EPYC).", "Our DFT code, r²SCAN single point with band energies, 2 runs (8 atoms, 5×5×5 k-mesh): 9 s (bands at 7 k-points) and 21 s (bands at 61 k-points) on 4 vCPUs (AMD EPYC).", "Our DFT code, r²SCAN DFPT Γ-point phonons, permittivity and Born charges with their ground state (8 atoms, 147 k-points, further k-points of its own for the field's response): 59 s on 16 vCPUs (AMD EPYC)."]}}